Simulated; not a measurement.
{"formula": "KInBrCl", "space_group": "P4mm", "property": "Bader charges", "method": {"name": "r²SCAN+rVV10, with Bader's analysis of the density", "program": "our DFT code", "known_error": "In our tests on over 100 crystals, our DFT code's and VASP's mean charges of an element differed by 0.01 e in the median, and by about 0.3 e at most, in perchlorates, where our DFT code's match a calculation with all the electrons."}, "notes": ["A Bader charge is not an oxidation state: in a salt it's usually smaller, and in an alloy it also counts how the atoms share the space.", "Our own script averages the atoms' charges, and gives any maximum of the density on a bond between two like atoms of a non-metal or metalloid to those atoms.", "The remaining notes are on the crystal's structure and ground state.", "The gap of a halide in r²SCAN+rVV10 is typically 25 to 35% too narrow, by our tests."], "values": {"mean_charges_e": {"K": 0.86, "In": 0.7, "Br": -0.74, "Cl": -0.82}, "mean_basin_volumes_Å3": {"K": 22.6, "In": 31.7, "Br": 39.3, "Cl": 38.2}}, "structure": {"cell": {"a": 4.517, "c": 6.487}, "sites": [["K", "1a", 0, 0, 0], ["In", "1b", 0.5, 0.5, 0.5147], ["Br", "1a", 0, 0, 0.4912], ["Cl", "1b", 0.5, 0.5, 0.0761]], "relaxed_in": "r²SCAN+rVV10", "starting_structure": "a calculated one from the Alexandria database"}, "ground_state": {"method": "r²SCAN+rVV10", "program": "our DFT code", "energy_above_hull_meV_per_atom": 56, "magnetic_order": "none"}, "run_times": {"this_property": ["Our DFT code, r²SCAN+rVV10 single point with Bader charges (4 atoms, 256 k-points): 12 s on 4 vCPUs (Intel Xeon)."]}}